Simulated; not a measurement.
{"formula": "Ba2TiO4", "space_group": "P2_1/c", "property": "shifts of the vibrations at Γ with pressure", "method": {"name": "harmonic modes at Γ, from force constants by perturbation theory in r²SCAN, in cells with 2% less and more volume, with the shape and atoms relaxed", "program": "The DFT code, with our own scripts for the modes and their slopes", "known_error": "In our tests on 14 insulators without moments, half of 62 measured slopes, all under 10 cm⁻¹ per GPa, were met within 0.4, and nine in ten within 1.1."}, "notes": ["A Grüneisen parameter is −d ln ν/d ln V, and a slope is that times the frequency over the bulk modulus, both at zero pressure and 0 K.", "Under 50 cm⁻¹ neither a Grüneisen parameter nor a slope counts as a value, since a small error in the forces can change them much.", "In our tests, two codes' Grüneisen parameters differed by up to 0.15 for lines above 170 cm⁻¹, and mostly by up to 0.4 for those from 90 to 150, and none under 90 was compared. For a line near 90 cm⁻¹ that pressure softens fast, they were −5.9 and −4.4.", "Polar modes are taken at their transverse frequencies.", "The cell's angles change too, so the axes' changes needn't add up to the volume's.", "The remaining notes are on the crystal's structure and ground state.", "In a wide-gap oxide of Ti, V, Nb, Ta, Mo or W, the gap in r²SCAN is typically 0 to 15% below the measured edge of absorption, by our tests."], "structure": {"cell": {"a": 6.148, "b": 7.682, "c": 11.873, "beta": 117.45}, "sites": [["Ba", "4e", 0.0251, -0.0011, 0.3007], ["Ba", "4e", 0.3069, 0.1594, 0.0743], ["Ti", "4e", 0.3434, 0.72, 0.0828], ["O", "4e", 0.1424, 0.6755, 0.6375], ["O", "4e", 0.2591, 0.6813, 0.4281], ["O", "4e", 0.2791, 0.0091, 0.5655], ["O", "4e", 0.3336, 0.2397, 0.8116]], "relaxed_in": "r²SCAN", "starting_structure": "a measured one from the Crystallography Open Database"}, "values": {"highest_mode_slope_cm-1_per_GPa": 4.6, "highest_mode_gruneisen_parameter": 0.41, "least_gruneisen_parameter_of_modes_from_50_cm-1": 0.13, "modes": [{"frequency_cm-1": 48, "symmetry": "Bg", "allowed_in": "Raman", "gruneisen_parameter": null, "slope_cm-1_per_GPa": null, "kinetic_energy_and_motion": "Ba 79%, O 16%"}, {"frequency_cm-1": 54, "symmetry": "Ag", "allowed_in": "Raman", "gruneisen_parameter": 1.6, "slope_cm-1_per_GPa": 1.3, "kinetic_energy_and_motion": "Ba 68%, O 26%"}, {"frequency_cm-1": 56, "symmetry": "Au", "allowed_in": "infrared", "gruneisen_parameter": 0.8, "slope_cm-1_per_GPa": 0.6, "kinetic_energy_and_motion": "Ba 77%, O 17%"}, {"frequency_cm-1": 62, "symmetry": "Bu", "allowed_in": "infrared", "gruneisen_parameter": 1.1, "slope_cm-1_per_GPa": 0.9, "kinetic_energy_and_motion": "Ba 71%, O 17%"}, {"frequency_cm-1": 71, "symmetry": "Au", "allowed_in": "infrared", "gruneisen_parameter": 1.7, "slope_cm-1_per_GPa": 1.7, "kinetic_energy_and_motion": "Ba 81%, O 17%"}, {"frequency_cm-1": 73, "symmetry": "Ag", "allowed_in": "Raman", "gruneisen_parameter": 1.2, "slope_cm-1_per_GPa": 1.3, "kinetic_energy_and_motion": "Ba 89%"}, {"frequency_cm-1": 76, "symmetry": "Bg", "allowed_in": "Raman", "gruneisen_parameter": 2.0, "slope_cm-1_per_GPa": 2.2, "kinetic_energy_and_motion": "Ba 98%"}, {"frequency_cm-1": 82, "symmetry": "Ag", "allowed_in": "Raman", "gruneisen_parameter": 1.1, "slope_cm-1_per_GPa": 1.3, "kinetic_energy_and_motion": "Ba 87%"}, {"frequency_cm-1": 83, "symmetry": "Au", "allowed_in": "infrared", "gruneisen_parameter": 2.5, "slope_cm-1_per_GPa": 3.0, "kinetic_energy_and_motion": "Ba 96%"}, {"frequency_cm-1": 86, "symmetry": "Ag", "allowed_in": "Raman", "gruneisen_parameter": 1.7, "slope_cm-1_per_GPa": 2.1, "kinetic_energy_and_motion": "Ba 91%"}, {"frequency_cm-1": 86, "symmetry": "Bg", "allowed_in": "Raman", "gruneisen_parameter": 0.7, "slope_cm-1_per_GPa": 0.9, "kinetic_energy_and_motion": "Ba 77%"}, {"frequency_cm-1": 90, "symmetry": "Bg", "allowed_in": "Raman", "gruneisen_parameter": 1.0, "slope_cm-1_per_GPa": 1.3, "kinetic_energy_and_motion": "Ba 84%"}, {"frequency_cm-1": 90, "symmetry": "Ag", "allowed_in": "Raman", "gruneisen_parameter": 2.0, "slope_cm-1_per_GPa": 2.6, "kinetic_energy_and_motion": "Ba 88%"}, {"frequency_cm-1": 90, "symmetry": "Bu", "allowed_in": "infrared", "gruneisen_parameter": 1.5, "slope_cm-1_per_GPa": 1.9, "kinetic_energy_and_motion": "Ba 69%, O 24%"}, {"frequency_cm-1": 96, "symmetry": "Au", "allowed_in": "infrared", "gruneisen_parameter": 1.3, "slope_cm-1_per_GPa": 1.9, "kinetic_energy_and_motion": "Ba 80%, O 19%"}, {"frequency_cm-1": 100, "symmetry": "Ag", "allowed_in": "Raman", "gruneisen_parameter": 1.7, "slope_cm-1_per_GPa": 2.5, "kinetic_energy_and_motion": "Ba 87%"}, {"frequency_cm-1": 101, "symmetry": "Bu", "allowed_in": "infrared", "gruneisen_parameter": 2.1, "slope_cm-1_per_GPa": 3.1, "kinetic_energy_and_motion": "Ba 91%"}, {"frequency_cm-1": 106, "symmetry": "Au", "allowed_in": "infrared", "gruneisen_parameter": 2.3, "slope_cm-1_per_GPa": 3.6, "kinetic_energy_and_motion": "Ba 92%"}, {"frequency_cm-1": 108, "symmetry": "Ag", "allowed_in": "Raman", "gruneisen_parameter": 3.1, "slope_cm-1_per_GPa": 4.9, "kinetic_energy_and_motion": "O 62%, Ba 33%"}, {"frequency_cm-1": 112, "symmetry": "Bg", "allowed_in": "Raman", "gruneisen_parameter": 2.2, "slope_cm-1_per_GPa": 3.6, "kinetic_energy_and_motion": "Ba 85%"}, {"frequency_cm-1": 119, "symmetry": "Bu", "allowed_in": "infrared", "gruneisen_parameter": 1.6, "slope_cm-1_per_GPa": 2.7, "kinetic_energy_and_motion": "O 73%, Ba 22%"}, {"frequency_cm-1": 124, "symmetry": "Au", "allowed_in": "infrared", "gruneisen_parameter": 1.2, "slope_cm-1_per_GPa": 2.1, "kinetic_energy_and_motion": "O 57%, Ba 36%"}, {"frequency_cm-1": 126, "symmetry": "Bu", "allowed_in": "infrared", "gruneisen_parameter": 1.8, "slope_cm-1_per_GPa": 3.2, "kinetic_energy_and_motion": "O 60%, Ba 33%"}, {"frequency_cm-1": 127, "symmetry": "Bg", "allowed_in": "Raman", "gruneisen_parameter": 2.2, "slope_cm-1_per_GPa": 4.0, "kinetic_energy_and_motion": "Ba 59%, O 31%"}, {"frequency_cm-1": 135, "symmetry": "Bu", "allowed_in": "infrared", "gruneisen_parameter": 2.5, "slope_cm-1_per_GPa": 4.8, "kinetic_energy_and_motion": "Ba 70%, O 26%"}, {"frequency_cm-1": 136, "symmetry": "Au", "allowed_in": "infrared", "gruneisen_parameter": 2.2, "slope_cm-1_per_GPa": 4.3, "kinetic_energy_and_motion": "O 72%, Ba 16%"}, {"frequency_cm-1": 143, "symmetry": "Bg", "allowed_in": "Raman", "gruneisen_parameter": 1.3, "slope_cm-1_per_GPa": 2.7, "kinetic_energy_and_motion": "O 86%; turns TiO₄ groups"}, {"frequency_cm-1": 149, "symmetry": "Ag", "allowed_in": "Raman", "gruneisen_parameter": 1.4, "slope_cm-1_per_GPa": 3.1, "kinetic_energy_and_motion": "O 68%, Ti 26%; shifts TiO₄ groups"}, {"frequency_cm-1": 150, "symmetry": "Bu", "allowed_in": "infrared", "gruneisen_parameter": 1.9, "slope_cm-1_per_GPa": 4.1, "kinetic_energy_and_motion": "O 63%, Ba 26%"}, {"frequency_cm-1": 156, "symmetry": "Bg", "allowed_in": "Raman", "gruneisen_parameter": 1.4, "slope_cm-1_per_GPa": 3.1, "kinetic_energy_and_motion": "Ba 50%, O 37%"}, {"frequency_cm-1": 158, "symmetry": "Ag", "allowed_in": "Raman", "gruneisen_parameter": 1.5, "slope_cm-1_per_GPa": 3.4, "kinetic_energy_and_motion": "O 70%, Ba 16%"}, {"frequency_cm-1": 160, "symmetry": "Au", "allowed_in": "infrared", "gruneisen_parameter": 2.4, "slope_cm-1_per_GPa": 5.6, "kinetic_energy_and_motion": "O 50%, Ba 28%, Ti 22%; shifts TiO₄ groups"}, {"frequency_cm-1": 161, "symmetry": "Bu", "allowed_in": "infrared", "gruneisen_parameter": 1.8, "slope_cm-1_per_GPa": 4.1, "kinetic_energy_and_motion": "O 58%, Ba 30%"}, {"frequency_cm-1": 161, "symmetry": "Bg", "allowed_in": "Raman", "gruneisen_parameter": 2.2, "slope_cm-1_per_GPa": 5.2, "kinetic_energy_and_motion": "O 64%, Ba 28%"}, {"frequency_cm-1": 165, "symmetry": "Ag", "allowed_in": "Raman", "gruneisen_parameter": 1.1, "slope_cm-1_per_GPa": 2.6, "kinetic_energy_and_motion": "O 76%, Ti 16%"}, {"frequency_cm-1": 167, "symmetry": "Bu", "allowed_in": "infrared", "gruneisen_parameter": 2.2, "slope_cm-1_per_GPa": 5.2, "kinetic_energy_and_motion": "O 50%, Ba 32%, Ti 18%"}, {"frequency_cm-1": 172, "symmetry": "Au", "allowed_in": "infrared", "gruneisen_parameter": 1.8, "slope_cm-1_per_GPa": 4.5, "kinetic_energy_and_motion": "O 75%, Ti 18%"}, {"frequency_cm-1": 173, "symmetry": "Ag", "allowed_in": "Raman", "gruneisen_parameter": 2.29, "slope_cm-1_per_GPa": 5.7, "kinetic_energy_and_motion": "O 55%, Ti 28%, Ba 18%; shifts TiO₄ groups"}, {"frequency_cm-1": 176, "symmetry": "Bg", "allowed_in": "Raman", "gruneisen_parameter": 1.59, "slope_cm-1_per_GPa": 4.0, "kinetic_energy_and_motion": "O 55%, Ti 31%; shifts TiO₄ groups"}, {"frequency_cm-1": 182, "symmetry": "Au", "allowed_in": "infrared", "gruneisen_parameter": 1.33, "slope_cm-1_per_GPa": 3.5, "kinetic_energy_and_motion": "O 85%; turns TiO₄ groups"}, {"frequency_cm-1": 185, "symmetry": "Bu", "allowed_in": "infrared", "gruneisen_parameter": 0.73, "slope_cm-1_per_GPa": 1.9, "kinetic_energy_and_motion": "O 83%; turns TiO₄ groups"}, {"frequency_cm-1": 192, "symmetry": "Bg", "allowed_in": "Raman", "gruneisen_parameter": 1.26, "slope_cm-1_per_GPa": 3.5, "kinetic_energy_and_motion": "O 69%, Ti 26%; shifts TiO₄ groups"}, {"frequency_cm-1": 199, "symmetry": "Ag", "allowed_in": "Raman", "gruneisen_parameter": 0.7, "slope_cm-1_per_GPa": 2.0, "kinetic_energy_and_motion": "O 81%, Ti 15%; turns TiO₄ groups"}, {"frequency_cm-1": 207, "symmetry": "Au", "allowed_in": "infrared", "gruneisen_parameter": 0.77, "slope_cm-1_per_GPa": 2.3, "kinetic_energy_and_motion": "O 62%, Ti 33%"}, {"frequency_cm-1": 207, "symmetry": "Bg", "allowed_in": "Raman", "gruneisen_parameter": 0.68, "slope_cm-1_per_GPa": 2.0, "kinetic_energy_and_motion": "O 78%, Ti 20%; turns TiO₄ groups"}, {"frequency_cm-1": 277, "symmetry": "Ag", "allowed_in": "Raman", "gruneisen_parameter": 0.32, "slope_cm-1_per_GPa": 1.3, "kinetic_energy_and_motion": "O 96%; bends TiO₄ groups"}, {"frequency_cm-1": 279, "symmetry": "Bu", "allowed_in": "infrared", "gruneisen_parameter": 0.45, "slope_cm-1_per_GPa": 1.8, "kinetic_energy_and_motion": "O 95%; bends TiO₄ groups"}, {"frequency_cm-1": 286, "symmetry": "Au", "allowed_in": "infrared", "gruneisen_parameter": 0.34, "slope_cm-1_per_GPa": 1.4, "kinetic_energy_and_motion": "O 96%; bends TiO₄ groups"}, {"frequency_cm-1": 289, "symmetry": "Au", "allowed_in": "infrared", "gruneisen_parameter": 0.31, "slope_cm-1_per_GPa": 1.3, "kinetic_energy_and_motion": "O 97%; bends TiO₄ groups"}, {"frequency_cm-1": 297, "symmetry": "Bg", "allowed_in": "Raman", "gruneisen_parameter": 0.14, "slope_cm-1_per_GPa": 0.6, "kinetic_energy_and_motion": "O 93%; bends TiO₄ groups"}, {"frequency_cm-1": 310, "symmetry": "Ag", "allowed_in": "Raman", "gruneisen_parameter": 0.36, "slope_cm-1_per_GPa": 1.6, "kinetic_energy_and_motion": "O 98%; bends TiO₄ groups"}, {"frequency_cm-1": 310, "symmetry": "Bu", "allowed_in": "infrared", "gruneisen_parameter": 0.29, "slope_cm-1_per_GPa": 1.3, "kinetic_energy_and_motion": "O 79%, Ti 21%; bends TiO₄ groups"}, {"frequency_cm-1": 313, "symmetry": "Bg", "allowed_in": "Raman", "gruneisen_parameter": 0.31, "slope_cm-1_per_GPa": 1.4, "kinetic_energy_and_motion": "O 93%; bends TiO₄ groups"}, {"frequency_cm-1": 315, "symmetry": "Au", "allowed_in": "infrared", "gruneisen_parameter": 0.19, "slope_cm-1_per_GPa": 0.8, "kinetic_energy_and_motion": "O 73%, Ti 26%; bends TiO₄ groups"}, {"frequency_cm-1": 327, "symmetry": "Ag", "allowed_in": "Raman", "gruneisen_parameter": 0.17, "slope_cm-1_per_GPa": 0.8, "kinetic_energy_and_motion": "O 81%, Ti 18%; bends TiO₄ groups"}, {"frequency_cm-1": 329, "symmetry": "Au", "allowed_in": "infrared", "gruneisen_parameter": 0.21, "slope_cm-1_per_GPa": 1.0, "kinetic_energy_and_motion": "O 80%, Ti 20%; bends TiO₄ groups"}, {"frequency_cm-1": 333, "symmetry": "Bu", "allowed_in": "infrared", "gruneisen_parameter": 0.13, "slope_cm-1_per_GPa": 0.6, "kinetic_energy_and_motion": "O 76%, Ti 24%; bends TiO₄ groups"}, {"frequency_cm-1": 333, "symmetry": "Bg", "allowed_in": "Raman", "gruneisen_parameter": 0.44, "slope_cm-1_per_GPa": 2.1, "kinetic_energy_and_motion": "O 89%; bends TiO₄ groups"}, {"frequency_cm-1": 339, "symmetry": "Bu", "allowed_in": "infrared", "gruneisen_parameter": 0.15, "slope_cm-1_per_GPa": 0.8, "kinetic_energy_and_motion": "O 76%, Ti 23%; bends TiO₄ groups"}, {"frequency_cm-1": 352, "symmetry": "Bg", "allowed_in": "Raman", "gruneisen_parameter": 0.18, "slope_cm-1_per_GPa": 0.9, "kinetic_energy_and_motion": "O 84%; bends TiO₄ groups"}, {"frequency_cm-1": 358, "symmetry": "Ag", "allowed_in": "Raman", "gruneisen_parameter": 0.2, "slope_cm-1_per_GPa": 1.0, "kinetic_energy_and_motion": "O 83%, Ti 17%; bends TiO₄ groups"}, {"frequency_cm-1": 364, "symmetry": "Au", "allowed_in": "infrared", "gruneisen_parameter": 0.27, "slope_cm-1_per_GPa": 1.4, "kinetic_energy_and_motion": "O 78%, Ti 22%; bends TiO₄ groups"}, {"frequency_cm-1": 365, "symmetry": "Ag", "allowed_in": "Raman", "gruneisen_parameter": 0.38, "slope_cm-1_per_GPa": 2.0, "kinetic_energy_and_motion": "O 78%, Ti 19%; bends TiO₄ groups"}, {"frequency_cm-1": 372, "symmetry": "Bg", "allowed_in": "Raman", "gruneisen_parameter": 0.51, "slope_cm-1_per_GPa": 2.7, "kinetic_energy_and_motion": "O 82%; bends TiO₄ groups"}, {"frequency_cm-1": 374, "symmetry": "Bu", "allowed_in": "infrared", "gruneisen_parameter": 0.47, "slope_cm-1_per_GPa": 2.5, "kinetic_energy_and_motion": "O 84%; bends TiO₄ groups"}, {"frequency_cm-1": 665, "symmetry": "Ag", "allowed_in": "Raman", "gruneisen_parameter": 0.66, "slope_cm-1_per_GPa": 6.3, "kinetic_energy_and_motion": "O 63%, Ti 37%; stretches Ti–O antisymmetrically"}, {"frequency_cm-1": 674, "symmetry": "Bu", "allowed_in": "infrared", "gruneisen_parameter": 0.71, "slope_cm-1_per_GPa": 6.9, "kinetic_energy_and_motion": "O 65%, Ti 35%; stretches Ti–O antisymmetrically"}, {"frequency_cm-1": 676, "symmetry": "Bg", "allowed_in": "Raman", "gruneisen_parameter": 0.68, "slope_cm-1_per_GPa": 6.7, "kinetic_energy_and_motion": "O 63%, Ti 36%; stretches Ti–O antisymmetrically"}, {"frequency_cm-1": 678, "symmetry": "Au", "allowed_in": "infrared", "gruneisen_parameter": 0.83, "slope_cm-1_per_GPa": 8.2, "kinetic_energy_and_motion": "O 63%, Ti 37%; stretches Ti–O antisymmetrically"}, {"frequency_cm-1": 679, "symmetry": "Bu", "allowed_in": "infrared", "gruneisen_parameter": 0.8, "slope_cm-1_per_GPa": 7.8, "kinetic_energy_and_motion": "O 62%, Ti 38%; stretches Ti–O antisymmetrically"}, {"frequency_cm-1": 683, "symmetry": "Ag", "allowed_in": "Raman", "gruneisen_parameter": 0.85, "slope_cm-1_per_GPa": 8.4, "kinetic_energy_and_motion": "O 62%, Ti 38%; stretches Ti–O antisymmetrically"}, {"frequency_cm-1": 693, "symmetry": "Bg", "allowed_in": "Raman", "gruneisen_parameter": 0.68, "slope_cm-1_per_GPa": 6.8, "kinetic_energy_and_motion": "O 62%, Ti 38%; stretches Ti–O antisymmetrically"}, {"frequency_cm-1": 701, "symmetry": "Au", "allowed_in": "infrared", "gruneisen_parameter": 0.66, "slope_cm-1_per_GPa": 6.7, "kinetic_energy_and_motion": "O 70%, Ti 30%; stretches Ti–O antisymmetrically"}, {"frequency_cm-1": 714, "symmetry": "Bu", "allowed_in": "infrared", "gruneisen_parameter": 0.77, "slope_cm-1_per_GPa": 7.9, "kinetic_energy_and_motion": "O 73%, Ti 27%; stretches Ti–O antisymmetrically"}, {"frequency_cm-1": 715, "symmetry": "Ag", "allowed_in": "Raman", "gruneisen_parameter": 0.63, "slope_cm-1_per_GPa": 6.5, "kinetic_energy_and_motion": "O 65%, Ti 35%; stretches Ti–O antisymmetrically"}, {"frequency_cm-1": 742, "symmetry": "Bg", "allowed_in": "Raman", "gruneisen_parameter": 0.59, "slope_cm-1_per_GPa": 6.3, "kinetic_energy_and_motion": "O 64%, Ti 35%; stretches Ti–O antisymmetrically"}, {"frequency_cm-1": 751, "symmetry": "Au", "allowed_in": "infrared", "gruneisen_parameter": 0.57, "slope_cm-1_per_GPa": 6.2, "kinetic_energy_and_motion": "O 71%, Ti 29%; stretches Ti–O antisymmetrically"}, {"frequency_cm-1": 759, "symmetry": "Ag", "allowed_in": "Raman", "gruneisen_parameter": 0.49, "slope_cm-1_per_GPa": 5.4, "kinetic_energy_and_motion": "O 99%; stretches Ti–O symmetrically"}, {"frequency_cm-1": 762, "symmetry": "Bg", "allowed_in": "Raman", "gruneisen_parameter": 0.56, "slope_cm-1_per_GPa": 6.2, "kinetic_energy_and_motion": "O 100%; stretches Ti–O symmetrically"}, {"frequency_cm-1": 769, "symmetry": "Au", "allowed_in": "infrared", "gruneisen_parameter": 0.56, "slope_cm-1_per_GPa": 6.3, "kinetic_energy_and_motion": "O 94%; stretches Ti–O"}, {"frequency_cm-1": 772, "symmetry": "Bu", "allowed_in": "infrared", "gruneisen_parameter": 0.41, "slope_cm-1_per_GPa": 4.6, "kinetic_energy_and_motion": "O 93%; stretches Ti–O"}], "bulk_modulus_GPa": 69, "percent_change_of_axes_for_1_percent_of_volume": {"a": 0.41, "b": 0.26, "c": 0.31}}, "ground_state": {"method": "r²SCAN", "program": "dft", "energy_above_hull_meV_per_atom": 0, "magnetic_order": "none"}, "notes_on_the_results": {"notes": ["A separate calculation of its harmonic spectrum, by frozen waves, found no imaginary mode at its own wavevectors."]}, "run_times": {"this_property": ["r²SCAN relaxation in a fixed cell, 9 runs (28 atoms, 80 k-points): from 23 s (3 steps) to 38 s (4 steps) on 16 vCPUs (AMD EPYC), summing to 4.9 min.", "r²SCAN DFPT Γ-point phonons with their ground state, 3 runs (28 atoms, 24 k-points): 78 to 89 s each on 16 vCPUs (AMD EPYC), summing to 4.2 min.", "Together these used 2.4 vCPU-hours."]}}